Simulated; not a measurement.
{"formula": "BN2H7", "space_group": "Pbcn", "property": "refractive index and optical absorption", "method": {"name": "r²SCAN+rVV10 by independent particles, moved to HSE06's gap, without excitons, local fields, phonons or spin–orbit coupling", "program": "dft", "known_error": "In our tests on three crystals of molecules or rare-gas atoms the refractive index was 6 to 9% too high, partly because their relaxed cells are denser than the measured ones."}, "notes": ["The onsets rest on HSE06's gap, which is too narrow in such crystals, and leave out excitons, which lower a real edge and so take back much of that error, or reverse it. In our two tests, that gap lay 0.3 and 0.4 eV above the measured edge of absorption.", "The remaining notes are on the crystal's structure and ground state.", "In a crystal of molecules, the gap in r²SCAN+rVV10 was typically 35 to 45% narrower than by G₀W₀ in our tests."], "values": {"refractive_index_at_long_wavelengths": 1.58, "electronic_permittivity": 2.51, "refractive_index_at_589_nm": 1.6, "refractive_index_at_589_nm_by_polarisation": {"along a": 1.61, "along b": 1.62, "along c": 1.57}, "birefringence_at_long_wavelengths": 0.046, "birefringence_at_589_nm": 0.049, "abbe_number": 60, "onset_of_direct_absorption_at_1_per_μm_eV": 7.73, "onset_above_band_gap_eV": 0.44, "onset_of_direct_absorption_at_10_per_μm_eV": 8.14, "direct_absorption_at_589_nm_per_μm": 0, "efficiency_of_an_ideal_solar_cell_0.5_μm_thick_by_direct_absorption_percent": 0.0}, "structure": {"cell": {"a": 12.808, "b": 4.861, "c": 9.343}, "sites": [["B", "8d", 0.108, 0.1253, 0.1013], ["N", "8d", 0.1379, 0.1169, 0.9372], ["N", "8d", 0.1562, 0.3883, 0.8792], ["H", "8d", 0.035, 0.2848, 0.114], ["H", "8d", 0.0802, 0.0206, 0.88], ["H", "8d", 0.0824, 0.1084, 0.6338], ["H", "8d", 0.0928, 0.5031, 0.9075], ["H", "8d", 0.155, 0.3729, 0.7703], ["H", "8d", 0.1833, 0.204, 0.1683], ["H", "8d", 0.2077, 0.011, 0.9218]], "relaxed_in": "r²SCAN+rVV10", "starting_structure": "a measured one from the Crystallography Open Database"}, "ground_state": {"method": "r²SCAN+rVV10", "program": "dft", "energy_above_hull_meV_per_atom": 247, "magnetic_order": "none"}, "notes_on_the_results": {"notes": ["Every transition is moved up by 1.12 eV, which makes the least direct gap 7.30 eV, as in HSE06. That is also its band gap.", "The transition across r²SCAN+rVV10's least direct gap, at Γ, is forbidden or nearly so: its Kane energy 2|p|²/m is under 0.01 eV. The first transition at that point whose mean Kane energy is 1 eV or more lies 0.72 eV higher.", "Direct absorption that is under 1 per μm, but can still matter in a thick piece, begins at the least direct gap of 7.30 eV.", "Some polarisation reaches 1 per μm at 7.58 eV, and at 7.76 eV all of them do, a spread of 0.18 eV. By axis, it is first reached at 7.76 eV along a, 7.73 eV along b and 7.58 eV along c.", "Up to 14 eV, the mean ε₂, smoothed by 0.1 eV, has peaks of 3.3 at 9.8 eV and 2.8 at 13.2 eV.", "The remaining notes are on the crystal's structure and ground state.", "Its volume ends 7% smaller than in the measured structure from which it began. The calculation leaves out thermal and zero-point expansion."]}, "run_times": {"this_property": ["HSE06 single point with band energies (80 atoms, 8 k-points, bands at 5 k-points): 22 s on 16 vCPUs (Intel Xeon).", "r²SCAN+rVV10 single point with independent-particle optics (80 atoms, 36 k-points, 18-point k-mesh for the optics, 251 bands, k·p interpolation between the k-points): 97 s on 16 vCPUs (Intel Xeon).", "r²SCAN+rVV10 single point with independent-particle optics (80 atoms, 36 k-points, 1 k-point for the optics, 124 empty bands): 23 s on 16 vCPUs (Intel Xeon).", "Together these used 38 vCPU-minutes."]}}